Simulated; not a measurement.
{"formula": "Na3Ca2RuO6", "space_group": "C2/m", "property": "refractive index and optical absorption", "method": {"name": "r²SCAN by independent particles, moved to HSE06's gap, without excitons, local fields, phonons or spin–orbit coupling", "program": "dft", "known_error": "We have no test on magnets, and in our tests on 54 other crystals with direct gaps over 1.2 eV, it missed the refractive index measured below the gap by 3% on average."}, "notes": ["In a magnet one shift for all transitions is crude, and those within an ion's own shell, which colour many such crystals, are missing.", "The onsets share the error of HSE06's gap. In our one test on a magnet of a 4d or 5d metal HSE06's gap was about 2 eV wider than the measured one, and in 44 magnetic insulators of 3d metals it missed by 0.7 eV on average.", "The remaining notes are on the crystal's structure and ground state.", "r²SCAN can choose the wrong magnetic order, or give one to a crystal that really has none."], "caution": "The crystal's structure or ground state is in some doubt; see the notes after the results.", "structure": {"cell": {"a": 5.664, "b": 9.817, "c": 5.734, "beta": 109.45}, "sites": [["Na", "2a", 0, 0, 0], ["Na", "4g", 0, 0.3407, 0], ["Ca", "4h", 0, 0.1672, 0.5], ["Ru", "2d", 0, 0.5, 0.5], ["O", "4i", 0.279, 0, 0.7058], ["O", "8j", 0.2156, 0.3551, 0.7132]], "relaxed_in": "r²SCAN", "starting_structure": "a calculated one from the Alexandria database"}, "values": {"refractive_index_at_long_wavelengths": 2.0, "electronic_permittivity": 4.01, "refractive_index_at_589_nm": 2.09, "refractive_index_at_589_nm_by_polarisation": {"perpendicular to the ab plane": 2.05, "along a": 2.12, "along b": 2.12}, "birefringence_at_long_wavelengths": 0.062, "birefringence_at_589_nm": 0.068, "abbe_number": 13, "onset_of_direct_absorption_at_1_per_μm_eV": 3.19, "onset_above_band_gap_eV": 0.15, "onset_of_direct_absorption_at_10_per_μm_eV": 3.27, "direct_absorption_at_589_nm_per_μm": 0, "efficiency_of_an_ideal_solar_cell_0.5_μm_thick_by_direct_absorption_percent": 1.9}, "ground_state": {"method": "r²SCAN", "program": "dft", "energy_above_hull_meV_per_atom": 0, "magnetic_order": "antiferromagnetic"}, "notes_on_the_results": {"notes": ["Every transition is moved up by 1.36 eV, which makes the least direct gap 3.09 eV, as in HSE06. The band gap in HSE06 is 3.04 eV, and without phonons nothing is absorbed between the two.", "The transition across r²SCAN's least direct gap is forbidden or nearly so: its Kane energy 2|p|²/m is under 0.01 eV. No transition at that point up to 3.0 eV higher has a mean Kane energy of 1 eV.", "The polarisations' onsets lie close together: their spread, from where one reaches 1 per μm to where all do, is 0.06 eV.", "Up to 10 eV, the mean ε₂, smoothed by 0.1 eV, has 5 peaks, of which the lowest in energy and the most prominent are 1.9 at 3.3 eV, 6.2 at 4.4 eV, 5.2 at 7.0 eV and 4.1 at 8.6 eV.", "Sunlight (AM1.5G) offers 1.7 mA/cm² above the band gap of 3.04 eV, of which a film 500 nm thick on a mirror, with no reflection at its front, absorbs 0.8 by direct transitions. With only the radiative loss of a perfect absorber with that gap, a film's efficiency would be 1.9%.", "The remaining notes are on the crystal's structure and ground state.", "Without a U, the gap in r²SCAN of a compound with moments on an open d shell can be several times too narrow.", "The ground state leaves out spin–orbit coupling, which is strong on Ru, and can change or remove the moments, and with them the order and any gap."]}, "run_times": {"this_property": ["HSE06 single point with band energies (24 atoms, 36 k-points, bands at 5 k-points, spin-polarised): 61 s on 16 vCPUs (AMD EPYC).", "r²SCAN single point with independent-particle optics (24 atoms, 147 k-points, 196 bands, k·p interpolation between the k-points, spin-polarised): 65 s on 16 vCPUs (AMD EPYC).", "r²SCAN single point with independent-particle optics (24 atoms, 147 k-points, 1 k-point for the optics, 64 empty bands, spin-polarised): 42 s on 16 vCPUs (AMD EPYC).", "Together these used 45 vCPU-minutes."]}}